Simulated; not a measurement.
{"formula": "Ge", "space_group": "Fd-3m", "property": "a dopant's or impurity's charge states, levels and formation energy", "of": {"defect": "Pd on Ge's site"}, "series": ["Guests on Ge's site in Ge (Fd-3m)", "Pd on Ge's site in different crystals"], "results": {"r²SCAN": {"method": {"name": "r²SCAN supercell at one k-point, searched from several starting structures in PBEsol, corrected for its size, and set against HSE06's band edges, with the energies of the states that are stable or nearly so from a larger supercell of 128 atoms at four k-points", "program": "VASP 6.6.1 for the supercells and the alignment of the band edges, and our DFT code for the host's permittivities, gap in HSE06 and competing phases, with our own scripts for the search, the relaxations and the size correction", "known_error": "As it's run here, against 33 measured levels of 4d and 5d metals on a site (21 in Si or Ge), this method was 0.18 eV off on average, or 14% of the gap (35% at worst), and mostly too high, where guessing mid-gap is 26% off. Any that it didn't find in the gap (5) count as at its edge. That passed our mark. For impurities of all sorts it missed our pass mark in Ge, since it lacked over a fifth of the levels and it often mistook the change from one guest to another: 29 levels were 24% of the gap off on average, and mostly too high. The tests of the method as it's run here weren't blind: the calculation, and our rules for which values count, were refined after results on those cases had been seen, though nothing was fitted to them. Formation energies were checked only for 8 interstitial 3d metals in Si, and were 0.43 eV (16%) from measured ones on average, and mostly too low.", "formation_energies": "They are VASP's, all raised by 0.02 eV, which is our DFT code's difference from it on single points at a charge of 0, each with its own elements. That is because VASP's PAW files here are lighter."}, "values": {"host_band_gap_in_HSE06_eV": 0.76, "stable_charges": [0, -1, -2], "further_charges_may_be_stable": true, "transition_levels": [{"charges": "0/-1", "above_valence_band_eV": 0.46, "below_conduction_band_eV": 0.29}, {"charges": "-1/-2", "above_valence_band_eV": 0.76, "below_conduction_band_eV": 0.0}], "formation_energy_with_fermi_level_at_valence_band_top_eV": {"0": 1.67, "-1": 2.13, "-2": 2.89, "-3": 4.24}, "formation_energy_with_fermi_level_in_mid_gap_eV": 1.67, "growth_for_these_energies": {"favours_the_defect": "most", "chemical_potentials_from_elements_at_0_K_eV": {"Pd": -0.84, "Ge": 0.0}, "in_equilibrium_with": ["solid PdGe from the Materials Project"]}, "unpaired_electrons": {"0": 0, "-1": 1, "-2": 0}}, "bader_charges": {"method": "Bader's partition of r²SCAN's density in our DFT code, on VASP's structures and spins, in units of e. They are usually much smaller than formal charges.", "by_the_cell's_charge": {"0": {"guest": -0.49, "atom_that_it_replaces": 0.0, "nearest_neighbours": [{"element": "Ge", "count": 4, "mean_charge": 0.12, "in_the_perfect_crystal": 0.0}]}, "−1": {"guest": -0.55, "atom_that_it_replaces": 0.0, "nearest_neighbours": [{"element": "Ge", "count": 4, "mean_charge": 0.12, "in_the_perfect_crystal": 0.0}]}, "−2": {"guest": -0.62, "atom_that_it_replaces": 0.0, "nearest_neighbours": [{"element": "Ge", "count": 4, "mean_charge": 0.12, "in_the_perfect_crystal": 0.0}]}}}, "second_code": {"method": "Our DFT code repeated the stable states in r²SCAN as single points on VASP's structures and spins, with its own PAW files and its own energies of the elements. It then searched each for a lower electronic state, with the spin free and the atoms held. The structures, the band edges, any change in a larger supercell and any hydrogen-like estimate are taken from the first calculation, so those aren't checked.", "levels_above_valence_band": {"(0/−1)": {"VASP_eV": 0.46, "dft_eV": 0.46, "difference_as_percent_of_the_gap": -0.8}, "(−1/−2)": {"VASP_eV": 0.76, "dft_eV": 0.74, "difference_as_percent_of_the_gap": -1.6}}, "formation_energy_from_the_elements_in_mid_gap": {"VASP_eV": 0.81, "dft_eV": 0.83, "difference_as_percent": 2.0}, "search_by_charge": {"0": "It found no state more than 0.05 eV lower.", "−1": "It found no state more than 0.05 eV lower.", "−2": "It found no state more than 0.05 eV lower."}}, "g0w0": {"method": "Our DFT code ran G₀W₀ from r²SCAN, without spin–orbit coupling, on the host's own cell, with a k-mesh of 4×4×4, and on the defect's closed shells, with the supercell's 54 sites and one k-point. A closed shell's quasiparticle gives the level with the atoms held, and our own code corrects that for the cell's size, taking its charge as a point. VASP's energy of the relaxation that follows is added where an electron leaves, and subtracted where one arrives. A level that takes several electrons at once is the mean of its steps. These levels weren't converged in the cell's size or checked against measurements, and a d or f level can depend strongly on the functional from which G₀W₀ starts.", "host's_gap_eV": 0.74, "levels": {"(0/−1)": {"r²SCAN's_level_as_percent_of_HSE06's_gap": 61, "G₀W₀'s_level_above_its_valence_band_eV": 0.5, "as_percent_of_its_gap": 67, "steps": [{"from_charge": 0, "to_charge": -1, "G₀W₀'s_level_with_the_atoms_held_eV": 0.69, "r²SCAN's_relaxation_energy_eV": 0.16, "change_in_a_larger_supercell_eV": -0.03}]}, "(−1/−2)": {"r²SCAN's_level_as_percent_of_HSE06's_gap": 100, "G₀W₀'s_level_above_its_valence_band_eV": 0.82, "as_percent_of_its_gap": 110, "steps": [{"from_charge": -2, "to_charge": -1, "G₀W₀'s_level_with_the_atoms_held_eV": 0.61, "r²SCAN's_relaxation_energy_eV": 0.13, "change_in_a_larger_supercell_eV": 0.08}]}}}}, "HSE06": {"method": {"name": "HSE06 supercell at one k-point, with the atoms relaxed from where r²SCAN left them after a search in PBEsol, and corrected for its size, with r²SCAN's changes of energy in a larger supercell of 128 atoms at four k-points", "program": "Our DFT code, after the semilocal runs in VASP 6.6.1, with our own scripts for the search, the relaxations and the size correction", "known_error": "As it's run here, against 33 measured levels of 4d and 5d metals on a site (21 in Si or Ge), this method was 0.12 eV off on average, or 10% of the gap (32% at worst), and mostly too high, where guessing mid-gap is 26% off. Any that it didn't find in the gap (6) count as at its edge. That passed our mark. For impurities of all sorts it missed our pass mark in Ge, since it lacked over a fifth of the levels and it often mistook the change from one guest to another: 30 levels were 24% of the gap off on average, and mostly too high. The tests of the method as it's run here weren't blind: the calculation, and our rules for which values count, were refined after results on those cases had been seen, though nothing was fitted to them."}, "values": {"host_band_gap_eV": 0.76, "stable_charges": [0, -1, -2], "further_charges_may_be_stable": true, "transition_levels": [{"charges": "0/-1", "above_valence_band_eV": 0.47, "below_conduction_band_eV": 0.29}, {"charges": "-1/-2", "above_valence_band_eV": 0.74, "below_conduction_band_eV": 0.02}], "capture_of_a_carrier": {"check_of_the_relaxation_energy": {"method": "r²SCAN in VASP, on its own structures, corrected for each cell's size", "in_the_first_supercell_at_one_k_point_eV": 0.11, "in_128_atoms_with_four_k_points_eV": 0.06, "note": "With those four the defect's level is a partly filled band, which can hide a real Jahn–Teller distortion, so that cell's value may itself be too low."}, "charge_before": -1, "captures": "hole", "zero_phonon_line_eV": 0.47, "relaxation_energy_eV": 0.16, "mean_phonon_energy_meV": 23, "huang_rhys_factor": 6.9, "classical_barrier_to_nonradiative_capture_eV": 0.15, "emission_peak_if_radiative_eV": 0.31, "emission_width_at_300_K_eV": 0.22}}}, "DD-RSH-CAM": {"method": {"name": "DD-RSH-CAM supercell at one k-point, with the atoms relaxed from where r²SCAN left them after a search in PBEsol, and corrected for its size, with r²SCAN's changes of energy in a larger supercell of 128 atoms at four k-points", "program": "Our DFT code, after the semilocal runs in VASP 6.6.1, with our own scripts for the search, the relaxations and the size correction", "known_error": "As it's run here, against 31 measured levels of 4d and 5d metals on a site (21 in Si or Ge), this method was 0.17 eV off on average, or 13% of the gap (32% at worst), and mostly too high, where guessing mid-gap is 25% off. Any that it didn't find in the gap (6) count as at its edge. That passed our mark. It gave no value for 2 more. For impurities of all sorts it missed our pass mark in Ge, since it lacked over a fifth of the levels and it often mistook the change from one guest to another: 30 levels were 23% of the gap off on average, and mostly too high. The tests of the method as it's run here weren't blind: the calculation, and our rules for which values count, were refined after results on those cases had been seen, though nothing was fitted to them."}, "values": {"host_band_gap_eV": 0.71, "stable_charges": [0, -1, -2], "further_charges_may_be_stable": true, "transition_levels": [{"charges": "0/-1", "above_valence_band_eV": 0.46, "below_conduction_band_eV": 0.26}, {"charges": "-1/-2", "above_valence_band_eV": 0.71, "below_conduction_band_eV": 0.0}], "capture_of_a_carrier": {"check_of_the_relaxation_energy": {"method": "r²SCAN in VASP, on its own structures, corrected for each cell's size", "in_the_first_supercell_at_one_k_point_eV": 0.11, "in_128_atoms_with_four_k_points_eV": 0.06, "note": "With those four the defect's level is a partly filled band, which can hide a real Jahn–Teller distortion, so that cell's value may itself be too low."}, "charge_before": -1, "captures": "hole", "zero_phonon_line_eV": 0.46, "relaxation_energy_eV": 0.17, "mean_phonon_energy_meV": 22, "huang_rhys_factor": 7.5, "classical_barrier_to_nonradiative_capture_eV": 0.13, "emission_peak_if_radiative_eV": 0.29, "emission_width_at_300_K_eV": 0.22}}}}, "formation_energy_from_the_elements_in_mid_gap": {"about": "The guest comes from its element at 0 K, and any atom that it replaces returns to its own, so no compound limits their chemical potentials. The Fermi level is in the middle of HSE06's gap, and each method has its own lowest charge there. The elements have r²SCAN's structures and magnetic orders in each method, but for weak moments and moves worth under 0.05 eV, and any change that r²SCAN found in a larger supercell is added in each. Unless it's noted otherwise, the r²SCAN and rev-vdW-DF2 values are VASP's, shifted by our DFT code's difference from it on single points in r²SCAN. The HSE06 value comes from the same code and supercells as its levels, with no dispersion forces. The rev-vdW-DF2 value comes from single points in VASP on r²SCAN's structures and spins, at each charge within 0.5 eV of the lowest in r²SCAN. HSE06's and rev-vdW-DF2's formation energies haven't been checked against measurements. HSE06's value rests on elemental Pd, and a hybrid is poorly suited to a metal with partly filled d bands.", "r²SCAN": {"program": "VASP, shifted towards our DFT code", "charge": 0, "energy_eV": 0.83}, "HSE06": {"program": "our DFT code", "charge": 0, "energy_eV": 0.81, "by_charge_with_fermi_level_at_valence_band_top_eV": {"0": 0.81, "−1": 1.28, "−2": 2.02}}, "rev-vdW-DF2": {"program": "VASP, shifted towards our DFT code", "charge": 0, "energy_eV": 0.54}, "agreement": {"on_the_sign": "they agree", "spread_eV": 0.29, "spread_as_percent_of_the_mean_size": 40}}, "explaining_quantities": {"about": "These are for the first supercell, and the charges that came out stable, except those whose energy is only an estimate. Each functional relaxes from the last one's structure, and stops once it's predicted to gain under 8 meV more (16 in r²SCAN, after its first step), so distances may be a few hundredths of an Å off its own minimum, or still the last one's. One k-point can split bonds that should be equal, by as much as 6% for a soft centre in a narrow gap, and so a splitting of that size doesn't show a real distortion. A guest's move off its site may be false too. Orbitals are Kohn–Sham ones at the supercell's one k-point, which misses the band edges, and count from that functional's own valence-band top with no correction for the cell's charge, so they aren't transition levels. The nearest atoms needn't all be bonded.", "host_band_edges_on_r²SCAN's_structure_with_the_mean_potentials_aligned": {"r²SCAN": {"valence_band_top_eV": 0.0, "conduction_band_bottom_eV": 0.39}, "HSE06": {"valence_band_top_eV": -0.14, "conduction_band_bottom_eV": 0.62}}, "host_static_permittivity_in_r²SCAN_principal_values": [17.6, 17.6, 17.6], "r²SCAN": {"moments_and_shares": "within VASP's atomic spheres", "nearest_atoms_of_the_replaced_atom_Å": {"Ge": [2.45, 2.45, 2.46, 2.46]}, "by_charge": {"0": {"nearest_atoms_Å": {"Ge": [2.36, 2.37, 2.45, 2.45]}, "guest_off_its_site_Å": 0.21, "largest_move_of_a_host_atom_Å": 0.27, "the_cell's_moment_μB": 0, "highest_filled_orbital": {"eV": -0.43, "percent_on_the_guest": 20}, "lowest_empty_orbital": {"eV": 0.4, "percent_on_the_guest": 27}}, "-1": {"nearest_atoms_Å": {"Ge": [2.36, 2.36, 2.4, 2.4]}, "guest_off_its_site_Å": 0.13, "largest_move_of_a_host_atom_Å": 0.15, "the_cell's_moment_μB": 1, "moment_on_the_guest_μB": 0.2, "highest_filled_orbital": {"eV": 0.2, "percent_on_the_guest": 28}, "lowest_empty_orbital": {"eV": 0.46, "percent_on_the_guest": 29}}, "-2": {"nearest_atoms_Å": {"Ge": [2.35, 2.35, 2.35, 2.35]}, "guest_off_its_site_Å": 0.02, "largest_move_of_a_host_atom_Å": 0.2, "the_cell's_moment_μB": 0, "highest_filled_orbital": {"eV": 0.2, "percent_on_the_guest": 28}, "lowest_empty_orbital": {"eV": 0.93, "percent_on_the_guest": 28}}}}, "HSE06": {"moments_and_shares": "Hirshfeld's and Voronoi's, in our DFT code", "nearest_atoms_of_the_replaced_atom_Å": {"Ge": [2.45, 2.45, 2.46, 2.46]}, "by_charge": {"0": {"nearest_atoms_Å": {"Ge": [2.37, 2.38, 2.46, 2.46]}, "guest_off_its_site_Å": 0.23, "largest_move_of_a_host_atom_Å": 0.28, "the_cell's_moment_μB": 0, "highest_filled_orbital": {"eV": -0.5, "percent_on_the_guest": 11}, "lowest_empty_orbital": {"eV": 0.72, "percent_on_the_guest": 20}}, "-1": {"nearest_atoms_Å": {"Ge": [2.37, 2.37, 2.4, 2.4]}, "guest_off_its_site_Å": 0.13, "largest_move_of_a_host_atom_Å": 0.15, "the_cell's_moment_μB": 1, "moment_on_the_guest_μB": 0.24, "highest_filled_orbital": {"eV": 0.12, "percent_on_the_guest": 19}, "lowest_empty_orbital": {"eV": 0.76, "percent_on_the_guest": 21}}, "-2": {"nearest_atoms_Å": {"Ge": [2.35, 2.35, 2.35, 2.35]}, "guest_off_its_site_Å": 0.02, "largest_move_of_a_host_atom_Å": 0.22, "the_cell's_moment_μB": 0, "highest_filled_orbital": {"eV": 0.1, "percent_on_the_guest": 19}, "lowest_empty_orbital": {"eV": 1.24, "percent_on_the_guest": 21}}}}, "DD-RSH-CAM": {"moments_and_shares": "Hirshfeld's and Voronoi's, in our DFT code", "nearest_atoms_of_the_replaced_atom_Å": {"Ge": [2.45, 2.45, 2.46, 2.46]}, "by_charge": {"0": {"nearest_atoms_Å": {"Ge": [2.36, 2.37, 2.45, 2.45]}, "guest_off_its_site_Å": 0.23, "largest_move_of_a_host_atom_Å": 0.29, "the_cell's_moment_μB": 0, "highest_filled_orbital": {"eV": -0.48, "percent_on_the_guest": 8}, "lowest_empty_orbital": {"eV": 0.65, "percent_on_the_guest": 19}}, "-1": {"nearest_atoms_Å": {"Ge": [2.36, 2.36, 2.39, 2.39]}, "guest_off_its_site_Å": 0.13, "largest_move_of_a_host_atom_Å": 0.16, "the_cell's_moment_μB": 1, "moment_on_the_guest_μB": 0.23, "highest_filled_orbital": {"eV": 0.13, "percent_on_the_guest": 17}, "lowest_empty_orbital": {"eV": 0.68, "percent_on_the_guest": 19}}, "-2": {"nearest_atoms_Å": {"Ge": [2.34, 2.34, 2.34, 2.34]}, "guest_off_its_site_Å": 0.02, "largest_move_of_a_host_atom_Å": 0.22, "the_cell's_moment_μB": 0, "highest_filled_orbital": {"eV": 0.11, "percent_on_the_guest": 17}, "lowest_empty_orbital": {"eV": 1.17, "percent_on_the_guest": 19}}}}}, "structure": {"host": {"relaxed_in": "r²SCAN", "relaxed_by": "our DFT code", "origin_choice": 2, "cell": {"a": 5.676}, "sites": [["Ge", "8a", 0.125, 0.125, 0.125]], "starting_structure": "a measured one from the Crystallography Open Database"}, "defect_in_r²SCAN": {"supercell_vectors_Å": [[8.515, -8.515, 0.0], [8.515, 0.0, 8.515], [0.0, -8.515, 8.515]], "the_16_nearest_atoms_from_the_guest_by_charge_Å": {"0": [["Ge", -1.53, -1.51, -1.0], ["Ge", 1.52, 1.5, -1.02], ["Ge", -1.36, 1.37, 1.51], ["Ge", 1.38, -1.35, 1.51], ["Ge", -0.04, -2.82, -2.56], ["Ge", -2.83, -0.04, -2.57], ["Ge", 0.07, 2.85, -2.56], ["Ge", 2.86, 0.07, -2.57], ["Ge", -2.83, 2.85, 0.14], ["Ge", 2.85, -2.83, 0.14], ["Ge", 0.02, -2.8, 2.98], ["Ge", -2.81, 0.02, 2.99], ["Ge", 0.01, 2.82, 2.99], ["Ge", 2.83, 0.01, 2.99], ["Ge", 2.93, 2.93, 0.26], ["Ge", -2.94, -2.94, 0.27]], "-1": [["Ge", -1.47, -1.44, -1.16], ["Ge", 1.46, 1.44, -1.17], ["Ge", -1.34, 1.32, 1.5], ["Ge", 1.34, -1.32, 1.49], ["Ge", -0.05, -2.83, -2.67], ["Ge", 0.07, 2.84, -2.67], ["Ge", -2.84, -0.05, -2.68], ["Ge", 2.85, 0.07, -2.68], ["Ge", -2.8, 2.8, 0.09], ["Ge", 2.81, -2.8, 0.09], ["Ge", 0.02, -2.81, 2.93], ["Ge", 0.0, 2.81, 2.93], ["Ge", 2.88, 2.87, 0.12], ["Ge", -2.82, 0.01, 2.94], ["Ge", 2.83, 0.0, 2.94], ["Ge", -2.88, -2.88, 0.12]], "-2": [["Ge", 1.38, 1.35, -1.34], ["Ge", -1.37, -1.34, -1.35], ["Ge", -1.29, 1.28, 1.49], ["Ge", 1.31, -1.26, 1.49], ["Ge", 2.77, -2.75, 0.04], ["Ge", -2.75, 2.76, 0.04], ["Ge", -2.81, -2.8, -0.05], ["Ge", 2.82, 2.82, -0.05], ["Ge", 0.07, 2.83, -2.81], ["Ge", -0.06, -2.82, -2.82], ["Ge", 2.84, 0.06, -2.82], ["Ge", -2.83, -0.05, -2.83], ["Ge", 0.02, -2.81, 2.86], ["Ge", 0.01, 2.83, 2.87], ["Ge", -2.83, 0.01, 2.87], ["Ge", 2.85, 0.01, 2.88]]}}}, "notes": {"on all the methods": ["Charges from 0 to −4 were calculated, in a supercell of 54 atoms whose images lie 12.0 Å apart. There, at one mean-value k-point, away from Γ, VASP relaxed 41 defect structures with PBEsol, and then, with r²SCAN, the best at each charge that the defect held. A relaxation stops, often at its first step in the second functional, once it is predicted to gain under 4 meV more in the first or 8 meV in the second (16 after its first step), and that gain is counted. One that runs out of steps may have up to 50 meV left. The size correction (after Kumagai and Oba) uses a static permittivity of 17.6. Across a direct gap of only 0.35 eV that permittivity may be too large, and so the correction too small. Of the structures in PBEsol, 20 began from random distortions, at charges of 0, −1 and −2. Where PBEsol left other forms near the best there, the lowest few were relaxed in r²SCAN too. Next, two in PBEsol began from the best structure of a nearby charge. Of the forms from PBEsol, the best with the guest on its site was also relaxed in r²SCAN, however high it lay, at −4. That stage found no clearly lower state that is counted.", "Only the nearest neighbours are listed, so longer bonds may be left out.", "Every value leaves out spin–orbit coupling, which in r²SCAN narrows the host's gap by 0.09 eV (26%).", "The host was relaxed with its symmetry kept. On a coarser k-mesh that both codes took, VASP's gap with the supercell's PAW files differs from our DFT code's in HSE06 by −0.033 eV (−4.3%), and in DD-RSH-CAM by −0.028 eV (−4.0%).", "DD-RSH-CAM's share of exact exchange comes from the electronic permittivity in r²SCAN, and wasn't made self-consistent. Fitted to the screening in the random-phase approximation on r²SCAN's bands, its inverse range is 1.20 Å⁻¹.", "On r²SCAN's lattice Ge's conduction-band bottom lies at Γ in r²SCAN, and in HSE06 the valleys at Γ and L are level to within 0.01 eV. A shallow donor's estimate takes the mass at Γ, which is much lighter, so it is too shallow.", "The search can still miss a lower structure. In 91 settled defects of a random sample, twelve further random starting structures at each charge that they held lowered the least energy at some Fermi level by over 0.1 eV in 11, in r²SCAN's first supercell. The median of those falls was 0.4 eV (17% of the gap), and the largest 1.9 eV. Counting unstable charges too, 27 of 424 states fell by over 0.1 eV. This record's values include no such further random structures.", "To scale any error here, 0.1 eV is 13% of this crystal's gap in HSE06. The tests and other runs of ours that the methods' notes cite mostly used earlier builds of the programs."], "on r²SCAN": ["Aligned by the mean electrostatic potential, HSE06's valence-band top lies 0.14 eV below r²SCAN's, and its conduction-band bottom 0.23 eV above r²SCAN's, whose gap is 0.39 eV with the supercell's settings. Unless it is said below, a deep level stays put while those edges move, so its depth changes by that edge's shift.", "With r²SCAN, VASP also relaxed the states that are stable or nearly so in a larger supercell, of 128 atoms whose images lie 16.1 Å apart, and corrected them likewise. That changed their energies by +0.25 eV at 0, +0.22 eV at −1 and +0.31 eV at −2. In that cell they and the perfect crystal were last relaxed with four k-points in place of one, which by itself changed their energies by up to 0.11 eV. The results include those changes, while the structures and the relaxation that follows a capture are the first cell's. Any other charge takes the change of the nearest one that was repeated. Counting from the valence-band top, the first cell alone gave (0/−1) at 0.50 eV; (−1/−2) at 0.67 eV. A still larger cell might move the formation energy by up to as much again, either way.", "At a charge of −2, it has 4 Ge at 2.35 Å, where Ge had 4 Ge at 2.46 Å. At a charge of −1, with one unpaired electron and 31% of the atoms' spin on one Pd, it has 4 Ge at 2.36 to 2.40 Å, where Ge had 4 Ge at 2.46 Å. At a charge of 0, it has 4 Ge at 2.36 to 2.45 Å, where Ge had 4 Ge at 2.46 Å.", "At a charge of −1 the defect can capture a hole from the valence-band top, which frees 0.46 eV. The atoms then move, by 2.8 amu^½ Å in mass-weighted distance, and give 0.11 eV to phonons, so the emission peaks at 0.35 eV. By the forces that set off that motion, the phonons' mean energy is 23 meV, and so the Huang–Rhys factor is 4.7. That makes the band 0.12 eV wide at half its height in the cold, and 0.18 eV at 300 K. The two states' parabolas cross 0.29 eV up, which is the classical barrier to capture without light. Any error in HSE06's gap passes into these energies. Stiff modes rule the phonons' mean energy, so the Huang–Rhys factor is a lower bound. This isn't the light of a transition within Pd's own d or f shells, which wasn't calculated. In our tests of an earlier version of this method in GaN, emission peaks were 0.15 to 0.9 eV too low, or 4 to 26% of its gap.", "Where Pd has a partly filled d or f shell, its levels are less sure, since r²SCAN misplaces such a shell. No run was made at a positive charge, since the search stops where PBEsol shows no level of the defect's own for more holes, so such a state isn't ruled out. That near the conduction-band bottom, and at so high a charge, (−1/−2) may not lie in the gap at all, given the error of the correction for the cell's size.", "These numbers aren't settled, and are only for information. With the Fermi level at the valence-band top, the formation energy came out at 6.52 eV at a charge of −4.", "At a charge of −3, where it isn't stable, the last carriers may be the band's own, which only so small a cell holds near the defect. The level (−1/−2) lies inside r²SCAN's own conduction band, and would leave the gap if it moved with that edge to HSE06's.", "The chemical potentials rest on energies at 0 K in r²SCAN, by our DFT code, of the elements, the host and any competing phases, each relaxed within its symmetry and searched for lower magnetic states in small cells. Those phases were picked from lists of known and predicted crystals by earlier calculations and learned potentials' estimates, so one may have been missed. Unmeasured cells that seem to be only the host with a little of the guest weren't counted."], "on HSE06": ["Our DFT code then relaxed the perfect cell and five of the defect's structures in HSE06, on the same lattice. The perfect cell's atoms hardly moved. The valence-band top is the perfect cell's highest level, moved by HSE06's step from its k-point to the true top, and the gap of 0.8 eV is HSE06's by our DFT code.", "At each structure's end our DFT code searched for a lower electronic state, with the net spin free. The atoms were held in that search, so it can miss a state that is lower only once they have moved. For the states that count it found none more than 0.03 eV lower.", "With r²SCAN, VASP also relaxed the states that are stable or nearly so in a larger supercell, of 128 atoms whose images lie 16.1 Å apart, and corrected them likewise. That changed their energies by +0.25 eV at 0, +0.22 eV at −1 and +0.31 eV at −2. In that cell they and the perfect crystal were last relaxed with four k-points in place of one, which by itself changed their energies by up to 0.11 eV. HSE06 wasn't run in that cell, and its energies at those charges are given the same changes. Any other charge takes the change of the nearest one that was repeated.", "As the Fermi level rises through the gap, the defect's charge goes from 0 to −1, then −2. (0/−1) lies 0.47 eV above the valence-band top and 0.29 eV below the conduction-band bottom. (−1/−2) lies 0.74 eV above the valence-band top and 0.02 eV below the conduction-band bottom. No positive state was found to be stable in the gap.", "Counting from the valence-band top, the study from r²SCAN's energies, in the same gap, has (0/−1) at 0.46 eV; (−1/−2) at 0.76 eV.", "At a charge of −2, it has 4 Ge at 2.35 Å, where Ge had 4 Ge at 2.46 Å. At a charge of −1, with one unpaired electron and 35% of the atoms' spin on one Pd and one Ge, it has 4 Ge at 2.37 to 2.40 Å, where Ge had 4 Ge at 2.46 Å. At a charge of 0, it has 4 Ge at 2.37 to 2.46 Å, where Ge had 4 Ge at 2.46 Å.", "The defect's own relaxation in HSE06 gained 0.01 eV at 0, 0.01 eV at −1, 0.01 eV at −2, 0.00 eV at −3 and 0.01 eV at −4.", "At a charge of −1 the defect can capture a hole from the valence-band top, which frees 0.47 eV. The atoms then move, by 3.0 amu^½ Å in mass-weighted distance, and give 0.16 eV to phonons, so the emission peaks at 0.31 eV. By the forces that set off that motion, the phonons' mean energy is 23 meV, and so the Huang–Rhys factor is 6.9. That makes the band 0.14 eV wide at half its height in the cold, and 0.22 eV at 300 K. The two states' parabolas cross 0.15 eV up, which is the classical barrier to capture without light. Any error in HSE06's gap passes into these energies. Stiff modes rule the phonons' mean energy, so the Huang–Rhys factor is a lower bound. This isn't the light of a transition within Pd's own d or f shells, which wasn't calculated. This hybrid's light, as it's calculated here, wasn't checked against measurement.", "Where Pd has a partly filled d or f shell, its levels are less sure, since its starting structures and spins come from semilocal functionals, and a hybrid too can misplace such a shell. No run was made at a positive charge, since the search stops where PBEsol shows no level of the defect's own for more holes, so such a state isn't ruled out. That near the conduction-band bottom, and at so high a charge, (−1/−2) may not lie in the gap at all, given the error of the correction for the cell's size."], "on DD-RSH-CAM": ["Our DFT code then relaxed the perfect cell and five of the defect's structures in DD-RSH-CAM, on the same lattice. The perfect cell's atoms hardly moved. The valence-band top is the perfect cell's highest level, moved by DD-RSH-CAM's step from its k-point to the true top, and the gap of 0.7 eV is DD-RSH-CAM's by our DFT code. DD-RSH-CAM's share of exact exchange falls from 100% at short range to 6% at long range, which is the inverse of the crystal's electronic permittivity, and is half way between at 0.4 Å.", "At each structure's end our DFT code searched for a lower electronic state, with the net spin free. The atoms were held in that search, so it can miss a state that is lower only once they have moved. For the states that count it found none more than 0.03 eV lower.", "With r²SCAN, VASP also relaxed the states that are stable or nearly so in a larger supercell, of 128 atoms whose images lie 16.1 Å apart, and corrected them likewise. That changed their energies by +0.25 eV at 0, +0.22 eV at −1 and +0.31 eV at −2. In that cell they and the perfect crystal were last relaxed with four k-points in place of one, which by itself changed their energies by up to 0.11 eV. DD-RSH-CAM wasn't run in that cell, and its energies at those charges are given the same changes. Any other charge takes the change of the nearest one that was repeated.", "As the Fermi level rises through the gap, the defect's charge goes from 0 to −1, then −2. (0/−1) lies 0.46 eV above the valence-band top and 0.26 eV below the conduction-band bottom. (−1/−2) lies 0.71 eV above the valence-band top and 0.00 eV below the conduction-band bottom. No positive state was found to be stable in the gap.", "Counting from the valence-band top, the study from r²SCAN's energies, in HSE06's gap of 0.8 eV, has (0/−1) at 0.46 eV; (−1/−2) at 0.76 eV. That puts (0/−1) 0.30 eV and (−1/−2) 0.00 eV below HSE06's conduction-band bottom.", "At a charge of −2, it has 4 Ge at 2.34 Å, where Ge had 4 Ge at 2.46 Å. At a charge of −1, with one unpaired electron and 34% of the atoms' spin on one Pd and one Ge, it has 4 Ge at 2.36 to 2.39 Å, where Ge had 4 Ge at 2.46 Å. At a charge of 0, it has 4 Ge at 2.36 to 2.45 Å, where Ge had 4 Ge at 2.46 Å.", "The defect's own relaxation in DD-RSH-CAM gained 0.01 eV at 0, 0.01 eV at −1, 0.01 eV at −2, 0.01 eV at −3 and 0.02 eV at −4.", "At a charge of −1 the defect can capture a hole from the valence-band top, which frees 0.46 eV. The atoms then move, by 3.1 amu^½ Å in mass-weighted distance, and give 0.17 eV to phonons, so the emission peaks at 0.29 eV. By the forces that set off that motion, the phonons' mean energy is 22 meV, and so the Huang–Rhys factor is 7.5. That makes the band 0.14 eV wide at half its height in the cold, and 0.22 eV at 300 K. The two states' parabolas cross 0.13 eV up, which is the classical barrier to capture without light. Any error in DD-RSH-CAM's gap passes into these energies. Stiff modes rule the phonons' mean energy, so the Huang–Rhys factor is a lower bound. This isn't the light of a transition within Pd's own d or f shells, which wasn't calculated. This hybrid's light, as it's calculated here, wasn't checked against measurement.", "Where Pd has a partly filled d or f shell, its levels are less sure, since its starting structures and spins come from semilocal functionals, and a hybrid too can misplace such a shell. No run was made at a positive charge, since the search stops where PBEsol shows no level of the defect's own for more holes, so such a state isn't ruled out. That near the conduction-band bottom, and at so high a charge, (−1/−2) may not lie in the gap at all, given the error of the correction for the cell's size."]}, "run_times": ["HSE06 single point, with a search for lower states, in our DFT code (54 atoms): 199 s on 8 vCPUs (AMD EPYC).", "HSE06 relaxation, with a search for lower states, in our DFT code, 6 runs (54 atoms): 86 to 1,200 s each on 8 vCPUs (AMD EPYC, Intel Xeon).", "HSE06 band edges of the host in our DFT code (2 atoms): 5 s on 16 vCPUs (AMD EPYC).", "DD-RSH-CAM single point, with a search for lower states, in our DFT code (54 atoms): 235 s on 8 vCPUs (AMD EPYC).", "DD-RSH-CAM relaxation, with a search for lower states, in our DFT code, 6 runs (54 atoms): 99 to 1,526 s each on 8 vCPUs (AMD EPYC, Intel Xeon).", "DD-RSH-CAM band edges of the host in our DFT code (2 atoms): 5 s on 16 vCPUs (AMD EPYC).", "HSE06 single point, with a search for lower states, in our DFT code (54 atoms): 17 s on one H200.", "DD-RSH-CAM single point, with a search for lower states, in our DFT code (54 atoms): 17 s on one H200.", "HSE06 single point of a reference in our DFT code, 2 runs (1 to 2 atoms): 12 to 18 s each on 8 vCPUs (AMD EPYC).", "r²SCAN single point, with a search for lower states, in our DFT code, 4 runs (54 atoms): 49 to 84 s each on 8 vCPUs (AMD EPYC, Intel Xeon).", "r²SCAN single point of a reference in our DFT code, 2 runs (1 to 2 atoms): 3 to 4 s each on 8 vCPUs (AMD EPYC).", "G₀W₀ of the host in our DFT code (2 atoms): 12 s on 16 vCPUs (AMD EPYC).", "G₀W₀ of a doped supercell in our DFT code, 2 runs (54 atoms): 98 to 99 s each on 16 vCPUs (AMD EPYC)."]}